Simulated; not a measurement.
{"formula": "Ti4Sb", "space_group": "Imma", "property": "a calculation that gave no result", "of": {"calculation": "magnetocrystalline anisotropy", "settings": {"functional": "r2SCAN", "self-consistent": false}}, "method": {"name": "magnetocrystalline anisotropy, for the crystal as relaxed in r²SCAN", "program": "dft"}, "notes": ["The remaining notes are on the crystal's structure and ground state.", "r²SCAN can give a metal moments that are too large, or that the real one lacks, and can choose the wrong order."], "caution": "The crystal's structure or ground state is in some doubt; see the notes after the results.", "structure": {"cell": {"a": 4.624, "b": 5.585, "c": 13.53}, "sites": [["Ti", "4a", 0, 0, 0], ["Ti", "4e", 0, 0.25, 0.3979], ["Ti", "8h", 0, 0.0121, 0.198], ["Sb", "4e", 0, 0.25, 0.6108]], "relaxed_in": "r²SCAN", "starting_structure": "a calculated one from the Alexandria database"}, "ground_state": {"method": "r²SCAN", "program": "dft", "energy_above_hull_meV_per_atom": 68, "magnetic_order": "ferrimagnetic", "kind_of_order_is_decided_in_this_method": false}, "notes_on_the_results": {"notes": ["The anisotropy is not settled, since the spins' response to spin–orbit coupling could not be solved.", "The remaining notes are on the crystal's structure and ground state.", "The magnetic order is undecided, since the lowest states are too close to rank with confidence."]}, "run_times": {"this_calculation": ["r²SCAN single point with force-theorem magnetic anisotropy, stopped by an error (10 atoms, 243 k-points, spin-polarised): 69 s on 16 vCPUs (AMD EPYC)."]}}